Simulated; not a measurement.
{"material": "amorphous Al₀.₆B₀.₄O₁.₅ on Si", "family": "amorphous insulators on silicon, germanium and other cubic channels", "design": {"channel": "Si", "host": "Al", "guest": "B", "share": 0.4, "nitrogen": 0}, "what": "one cell of amorphous Al₀.₆B₀.₄O₁.₅", "formula": "Al30B20O75", "method": "Quenched from the melt with the learned potential PET-MAD, which also gave the vibrations, and relaxed with its cell in r²SCAN (our DFT code). The gap with vibrations is from one snapshot, so its difference from the gap at rest is noisy. A gap is at Γ. It passes over one filled level for every 20 anions, and up to as many empty ones that are spread over fewer than ten atoms. The optical permittivity is from r²SCAN in VASP.", "check_against_measurements": {"summary": "This method failed its check, against internal photoemission from one group on 12 channels and photoemission from seven groups on silicon. Between channels, a change in the insulator's conduction edge over the channel's valence edge was 0.68 eV off (root mean square), where 0.5 was allowed and predicting no change gives 0.70. A change of insulator was 0.69 eV off for electrons, against 0.64, and 0.87 for holes, against 0.92. Without silica, both were about twice as far off as predicting no change. Against internal photoemission, the conduction edges of insulators other than silica lay 0.5 eV too low on silicon, on average, and 0.5 eV too high on germanium. Barriers for holes were 0.7 eV too high on average, and Al₂O₃'s and HfO₂'s on silicon 0.9 to 2.3 eV too high. Nine of the alloy channels weren't compared, SiGe among them. The channel's gap, which the barrier for electrons subtracts, is unchecked, as are the density, the permittivity and the bonds.", "properties": {}}, "caveats": ["By our own rule, a cell is partly crystallised if its cations' strongest Bragg peak is over half a perfect crystal's. Glassy ones have 0.15 to 0.4 of it, and some lie between.", "The hybrid's gaps of these glasses can miss those of real films by about 2 eV either way. Silica's is 9.9 eV against a measured 8.9 (Afanas'ev and Stesmans, 2000)."], "quench_ps": 14.4, "partly_crystallised": false, "density_g_cm3": 2.307, "optical_permittivity_zz": 2.334, "gap_ev": {"r2scan": 5.007, "hse06": 6.101, "dielectric_dependent_pbe0": 8.676, "dielectric_dependent_pbe0_with_vibrations": 8.301}, "cations": {"Al": {"anions_around": 4.267, "median_bond_angstrom": 1.797}, "B": {"anions_around": 3.05, "median_bond_angstrom": 1.375}}, "largest_force_left_ev_angstrom": 0.041, "structure_from_learned_potential": {"lattice_angstrom": [[11.67, 0.0, 0.0], [0.0, 11.67, 0.0], [0.0, 0.0, 11.67]], "sites_fractional": [["Al", 0.5983, 0.8498, 0.2148], ["O", 0.3974, 0.5284, 0.8835], ["O", 0.6725, 0.3047, 0.3709], ["O", 0.8077, 0.2989, 0.8327], ["Al", 0.2331, 0.5732, 0.2024], ["O", 0.1128, 0.3104, 0.5115], ["O", 0.7804, 0.7245, 0.6832], ["Al", 0.3762, 0.0211, 0.9851], ["O", 0.7382, 0.0875, 0.4788], ["B", 0.3507, 0.2859, 0.3198], ["Al", 0.2664, 0.9479, 0.7328], ["O", 0.0313, 0.877, 0.5662], ["O", 0.978, 0.8684, 0.1523], ["Al", 0.6357, 0.9458, 0.9569], ["O", 0.2937, 0.6498, 0.6426], ["B", 0.9497, 0.2944, 0.2986], ["O", 0.6674, 0.9328, 0.1069], ["O", 0.6777, 0.1045, 0.2499], ["O", 0.4517, 0.879, 0.2309], ["O", 0.1934, 0.5863, 0.8077], ["O", 0.2508, 0.9347, 0.9882], ["Al", 0.3067, 0.2277, 0.8545], ["O", 0.6297, 0.6705, 0.4867], ["B", 0.9386, 0.5641, 0.0103], ["O", 0.5737, 0.6995, 0.8005], ["Al", 0.7426, 0.374, 0.7092], ["O", 0.3082, 0.2956, 0.2097], ["O", 0.2247, 0.3571, 0.9049], ["B", 0.6349, 0.6509, 0.8843], ["O", 0.5049, 0.3989, 0.9962], ["Al", 0.0872, 0.6967, 0.8356], ["B", 0.0864, 0.643, 0.3217], ["O", 0.0115, 0.0788, 0.5368], ["Al", 0.6658, 0.0432, 0.6068], ["Al", 0.9773, 0.846, 0.4146], ["O", 0.1178, 0.7691, 0.9779], ["B", 0.1395, 0.3313, 0.8242], ["Al", 0.0515, 0.1853, 0.4399], ["O", 0.2206, 0.5441, 0.0612], ["O", 0.9842, 0.7097, 0.7291], ["Al", 0.748, 0.0101, 0.3497], ["Al", 0.2783, 0.0713, 0.5043], ["Al", 0.2583, 0.5052, 0.9269], ["O", 0.6743, 0.4409, 0.1178], ["O", 0.8916, 0.3586, 0.2271], ["Al", 0.8058, 0.3668, 0.1097], ["O", 0.6311, 0.71, 0.1832], ["Al", 0.6172, 0.5835, 0.1225], ["O", 0.6445, 0.8875, 0.5974], ["B", 0.5411, 0.2991, 0.7967], ["O", 0.4398, 0.2099, 0.3383], ["O", 0.8852, 0.9426, 0.3183], ["O", 0.1833, 0.2483, 0.7512], ["O", 0.1401, 0.6945, 0.2244], ["B", 0.3838, 0.8723, 0.5508], ["O", 0.9558, 0.6263, 0.1028], ["Al", 0.7483, 0.0832, 0.1098], ["O", 0.4925, 0.9525, 0.9333], ["Al", 0.0454, 0.7468, 0.1147], ["O", 0.8877, 0.9255, 0.7429], ["O", 0.7327, 0.0603, 0.9583], ["O", 0.3533, 0.5797, 0.2859], ["Al", 0.9028, 0.412, 0.8575], ["O", 0.4941, 0.4956, 0.17], ["Al", 0.6973, 0.8007, 0.4778], ["O", 0.5978, 0.3858, 0.7466], ["B", 0.0694, 0.9878, 0.5753], ["Al", 0.3961, 0.2085, 0.128], ["O", 0.3822, 0.8874, 0.6667], ["O", 0.7451, 0.0701, 0.7327], ["O", 0.329, 0.0769, 0.7926], ["O", 0.0378, 0.3751, 0.8216], ["O", 0.3485, 0.1758, 0.9873], ["O", 0.3185, 0.1928, 0.581], ["O", 0.7848, 0.3089, 0.5891], ["O", 0.2993, 0.352, 0.4019], ["O", 0.1835, 0.099, 0.3891], ["O", 0.3705, 0.9618, 0.4774], ["O", 0.5846, 0.2177, 0.8652], ["O", 0.1005, 0.915, 0.3554], ["O", 0.8876, 0.051, 0.1501], ["B", 0.1884, 0.8579, 0.9332], ["Al", 0.8516, 0.6391, 0.7862], ["O", 0.5714, 0.589, 0.9724], ["B", 0.1817, 0.9876, 0.3284], ["B", 0.4878, 0.5027, 0.9453], ["B", 0.2481, 0.5587, 0.6981], ["O", 0.4548, 0.5759, 0.5381], ["O", 0.2675, 0.9676, 0.2536], ["O", 0.0688, 0.2874, 0.3043], ["B", 0.92, 0.9539, 0.2018], ["B", 0.3818, 0.6622, 0.5644], ["O", 0.7629, 0.2361, 0.0556], ["O", 0.5365, 0.2789, 0.1521], ["O", 0.1829, 0.0046, 0.6156], ["O", 0.1304, 0.5271, 0.3242], ["O", 0.245, 0.4511, 0.6594], ["O", 0.4087, 0.055, 0.1401], ["O", 0.1834, 0.8473, 0.8143], ["O", 0.4222, 0.2789, 0.7675], ["O", 0.9733, 0.5973, 0.9012], ["Al", 0.2261, 0.3109, 0.612], ["Al", 0.768, 0.2429, 0.4627], ["O", 0.6636, 0.8835, 0.353], ["O", 0.8867, 0.4536, 0.0069], ["B", 0.7866, 0.9688, 0.7729], ["O", 0.0143, 0.6966, 0.3878], ["Al", 0.9072, 0.8133, 0.6427], ["O", 0.8468, 0.8152, 0.496], ["Al", 0.4227, 0.1471, 0.6846], ["Al", 0.6543, 0.7956, 0.7205], ["B", 0.5542, 0.3916, 0.1087], ["Al", 0.5845, 0.2228, 0.2921], ["O", 0.5405, 0.1135, 0.6151], ["O", 0.7029, 0.8934, 0.8278], ["O", 0.5422, 0.5412, 0.3588], ["O", 0.7487, 0.6514, 0.9025], ["O", 0.832, 0.4932, 0.7512], ["Al", 0.1556, 0.3863, 0.3811], ["O", 0.9065, 0.2261, 0.3877], ["B", 0.5441, 0.5987, 0.4624], ["O", 0.3954, 0.7636, 0.5073], ["B", 0.3785, 0.9643, 0.2159], ["Al", 0.7261, 0.1984, 0.9058], ["B", 0.4588, 0.537, 0.279]]}, "structure_after_r2scan": {"lattice_angstrom": [[11.701, -0.16, 0.107], [-0.16, 11.497, 0.092], [0.107, 0.092, 11.913]], "sites_fractional": [["Al", 0.5988, 0.8487, 0.2208], ["O", 0.3994, 0.5278, 0.893], ["O", 0.6705, 0.2976, 0.3721], ["O", 0.8131, 0.2942, 0.8335], ["Al", 0.2318, 0.5807, 0.1972], ["O", 0.1183, 0.3142, 0.5099], ["O", 0.7821, 0.7207, 0.6843], ["Al", 0.3832, 0.0112, 0.9883], ["O", 0.7377, 0.0839, 0.4784], ["B", 0.349, 0.2794, 0.3074], ["Al", 0.2666, 0.9503, 0.7246], ["O", 0.033, 0.8763, 0.56], ["O", 0.9761, 0.8718, 0.1522], ["Al", 0.6393, 0.9415, 0.9563], ["O", 0.2806, 0.6547, 0.6411], ["B", 0.9498, 0.2981, 0.3001], ["O", 0.6644, 0.9301, 0.1062], ["O", 0.6743, 0.0984, 0.252], ["O", 0.4543, 0.8798, 0.2417], ["O", 0.1942, 0.5872, 0.8128], ["O", 0.2536, 0.9304, 0.9883], ["Al", 0.3127, 0.222, 0.8521], ["O", 0.6217, 0.6663, 0.4912], ["B", 0.9353, 0.5633, 0.0082], ["O", 0.5765, 0.6927, 0.805], ["Al", 0.7546, 0.368, 0.7087], ["O", 0.3098, 0.2774, 0.1993], ["O", 0.2323, 0.351, 0.9066], ["B", 0.6372, 0.6456, 0.887], ["O", 0.5015, 0.3973, 0.0081], ["Al", 0.0868, 0.6982, 0.8357], ["B", 0.0852, 0.6477, 0.3172], ["O", 0.0132, 0.0807, 0.5354], ["Al", 0.6621, 0.0406, 0.6053], ["Al", 0.9756, 0.8479, 0.4125], ["O", 0.1118, 0.7709, 0.9749], ["B", 0.1436, 0.3257, 0.8328], ["Al", 0.0517, 0.1891, 0.4386], ["O", 0.2175, 0.5427, 0.0616], ["O", 0.9855, 0.7141, 0.7316], ["Al", 0.7484, 0.0095, 0.351], ["Al", 0.2847, 0.0841, 0.4975], ["Al", 0.2579, 0.5038, 0.9303], ["O", 0.6752, 0.4417, 0.1218], ["O", 0.893, 0.3592, 0.2268], ["Al", 0.8046, 0.3666, 0.1151], ["O", 0.6307, 0.7082, 0.1899], ["Al", 0.6177, 0.5835, 0.1259], ["O", 0.6435, 0.8819, 0.6003], ["B", 0.5483, 0.3008, 0.7993], ["O", 0.434, 0.2043, 0.3404], ["O", 0.8853, 0.9442, 0.3178], ["O", 0.1831, 0.2444, 0.7568], ["O", 0.1346, 0.6984, 0.2163], ["B", 0.3791, 0.8761, 0.545], ["O", 0.9476, 0.6287, 0.0974], ["Al", 0.7441, 0.0793, 0.1109], ["O", 0.4967, 0.9443, 0.9328], ["Al", 0.0396, 0.7501, 0.1111], ["O", 0.8867, 0.93, 0.7319], ["O", 0.7346, 0.0608, 0.959], ["O", 0.3541, 0.594, 0.2723], ["Al", 0.908, 0.4113, 0.8606], ["O", 0.4961, 0.4915, 0.1786], ["Al", 0.6955, 0.7968, 0.4809], ["O", 0.6106, 0.3847, 0.7456], ["B", 0.0722, 0.9894, 0.5709], ["Al", 0.4024, 0.2036, 0.1158], ["O", 0.378, 0.8854, 0.6589], ["O", 0.7391, 0.0683, 0.7271], ["O", 0.3318, 0.0794, 0.7795], ["O", 0.0433, 0.3698, 0.8379], ["O", 0.3559, 0.1661, 0.9801], ["O", 0.3192, 0.2059, 0.5787], ["O", 0.7893, 0.3085, 0.5859], ["O", 0.3023, 0.3588, 0.3779], ["O", 0.1859, 0.1059, 0.3889], ["O", 0.373, 0.9713, 0.4761], ["O", 0.5856, 0.2235, 0.8752], ["O", 0.0985, 0.9214, 0.3507], ["O", 0.8831, 0.0531, 0.1509], ["B", 0.1882, 0.8587, 0.931], ["Al", 0.854, 0.6365, 0.7851], ["O", 0.5722, 0.5901, 0.98], ["B", 0.1841, 0.9943, 0.3289], ["B", 0.4861, 0.5022, 0.9564], ["B", 0.2415, 0.5609, 0.7023], ["O", 0.4401, 0.5781, 0.5417], ["O", 0.2739, 0.9752, 0.2594], ["O", 0.0688, 0.2945, 0.3071], ["B", 0.9185, 0.9564, 0.2023], ["B", 0.3685, 0.6659, 0.562], ["O", 0.7589, 0.2359, 0.0608], ["O", 0.539, 0.2735, 0.157], ["O", 0.1849, 0.0083, 0.6094], ["O", 0.1334, 0.534, 0.3242], ["O", 0.2388, 0.4513, 0.6671], ["O", 0.4158, 0.0489, 0.1352], ["O", 0.1838, 0.8512, 0.8142], ["O", 0.4302, 0.2817, 0.7677], ["O", 0.9735, 0.594, 0.9003], ["Al", 0.2177, 0.3111, 0.6198], ["Al", 0.7664, 0.2424, 0.4633], ["O", 0.6647, 0.8788, 0.3559], ["O", 0.8843, 0.4503, 0.0075], ["B", 0.7863, 0.9701, 0.7662], ["O", 0.0129, 0.6991, 0.383], ["Al", 0.908, 0.8135, 0.6395], ["O", 0.8455, 0.8135, 0.4963], ["Al", 0.4247, 0.1585, 0.6758], ["Al", 0.6575, 0.7911, 0.7232], ["B", 0.5541, 0.3897, 0.1167], ["Al", 0.5804, 0.2155, 0.2959], ["O", 0.5417, 0.1175, 0.6106], ["O", 0.7076, 0.8898, 0.8288], ["O", 0.5271, 0.5412, 0.3655], ["O", 0.7512, 0.6434, 0.9001], ["O", 0.8453, 0.489, 0.7489], ["Al", 0.1604, 0.3921, 0.38], ["O", 0.9058, 0.2279, 0.3889], ["B", 0.5315, 0.5981, 0.4665], ["O", 0.3831, 0.7668, 0.5], ["B", 0.3834, 0.9647, 0.22], ["Al", 0.7248, 0.2034, 0.9159], ["B", 0.4535, 0.5407, 0.28]]}, "run_times": ["r²SCAN and HSE06 on the channel's crystal in our DFT code (8 atoms): 26 s on 16 vCPUs (Intel Xeon).", "melt, quench and vibrations of the glass with PET-MAD, 6 runs (125 atoms): 1,230 to 2,895 s each on 4 vCPUs (AMD EPYC, Intel Xeon).", "r²SCAN relaxation of the glass in our DFT code, 6 runs (125 atoms): 151 to 278 s each on 16 vCPUs (AMD EPYC).", "levels of the glass in our DFT code, once with HSE06 and twice with dielectric-dependent PBE0, 6 runs (125 atoms): 172 to 465 s each on 16 vCPUs (AMD EPYC, Intel Xeon).", "melt and quench of the insulator on the channel with PET-MAD, 10 runs (244 atoms): 619 to 1,450 s each on 16 vCPUs (AMD EPYC, Intel Xeon).", "r²SCAN relaxation of the stack in our DFT code, 10 runs (244 atoms): 80 to 220 s each on 16 vCPUs (AMD EPYC, Intel Xeon)."]}